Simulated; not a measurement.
{"formula": "BaU2O7", "space_group": "I4_1/amd", "property": "lattice thermal conductivity", "of": {"temperature_K": 300}, "method": {"name": "harmonic phonons by finite displacements in r²SCAN", "program": "Our DFT code for the forces and phonopy 4.13 for the interpolation, with our own scripts for the force constants and sums", "known_error": "In our tests of r²SCAN, 11 of 136 crystals with a measured structure had an imaginary mode, and in 7 crystals whose lowest mode was at 20i to 73i cm⁻¹, VASP's lay within 9 cm⁻¹ of it."}, "notes": ["Wavevectors q are in the reciprocal axes of the conventional cell.", "The vibrations are calculated without spin–orbit coupling, which can shift them with such heavy atoms.", "The remaining notes are on the crystal's structure and ground state.", "Where empty 5f levels set the gap, that in r²SCAN can be far narrower than a hybrid functional's, and we haven't tested it against measurement.", "With spin–orbit coupling a gap in r²SCAN is usually too narrow, so it needn't be nearer the real one than the gap without."], "caution": "Some of these results are doubtful; see the notes after them.", "structure": {"origin_choice": 2, "cell": {"a": 7.16, "c": 11.995}, "sites": [["Ba", "4a", 0, 0.75, 0.125], ["U", "8d", 0, 0, 0.5], ["O", "4b", 0, 0.25, 0.375], ["O", "8e", 0, 0.25, 0.1539], ["O", "16f", 0.2383, 0, 0]], "relaxed_in": "r²SCAN", "starting_structure": "a calculated one from the Materials Project"}, "values": {"conductivity_W_per_m_K": null}, "ground_state": {"method": "r²SCAN", "program": "our DFT code", "energy_above_hull_meV_per_atom": 0, "magnetic_order": "none"}, "notes_on_the_results": {"notes": ["No conductivity was calculated, since the Boltzmann equation needs every phonon to be real.", "There are imaginary modes at 1 of the 4 wavevectors that were calculated. The lowest calculated mode is 18i cm⁻¹ at the zone-boundary point q = (0, 0, 1). It has 70% of its kinetic energy on U and 30% on O. O moves furthest. So the crystal would probably distort at 0 K, unless zero-point motion prevents it. Heat can make such a structure stable, which harmonic phonons can't show."]}, "run_times": {"this_property": ["Our DFT code, r²SCAN single point (20 atoms, 128 k-points): 24 s on 4 vCPUs (AMD EPYC).", "Our DFT code, r²SCAN single point, 46 runs: from 18 s (20 atoms, 128 k-points) to 52 s (40 atoms, 64 k-points) on 16 vCPUs (AMD EPYC), summing to 28 min.", "Our DFT code, r²SCAN DFPT permittivity and Born charges with their ground state (20 atoms, 75 k-points, 144-point k-mesh for the field's response in a reduced basis): 4.8 min on 16 vCPUs (AMD EPYC).", "phonopy, phonon spectrum and thermal properties from given force constants (20 atoms): 5 s on 4 vCPUs (AMD EPYC).", "phonopy, phonon density of states from given force constants (20 atoms): 3 s on 4 vCPUs (AMD EPYC).", "Together these used 8.8 vCPU-hours."]}}